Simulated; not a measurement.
{"formula": "Sc2Co5InSi2", "space_group": "P4/mbm", "property": "electric field gradients and quadrupole couplings", "method": {"name": "r²SCAN", "program": "dft", "known_error": "In our tests on 74 crystals, none a known magnet or with a U, 83 quadrupole couplings lay typically 10% from the measured ones, but small ones can be far off, and in four salts with nearly degenerate d orbitals Fe's Mössbauer splittings were mostly 1.6 to 3 times too large."}, "notes": ["The gradients are for atoms at rest. Vzz is the tensor's principal value of largest size. A coupling is the size of eQVzz/h, for the isotope's tabulated quadrupole moment Q (Stone, IAEA, INDC(NDS)-0833, 2021). A site's number counts its element's sites in the structure's order.", "Spin–orbit coupling is left out, which can move the gradients at and beside In. In our tests it moved some heavy elements' by next to nothing, and Bi's in Bi₂Se₃ by over half.", "At Sc, Co1, Co2 and Si, a coarser mesh of k-points may change the gradient by up to a quarter, or by 0.04 × 10²¹ V/m² where it is small.", "The remaining notes are on the crystal's structure and ground state.", "r²SCAN puts the magnetic metals Cr, Fe and Co too low in energy beside many of their compounds, so one that has been made can seem unstable, most of all where that element is among its competing phases.", "r²SCAN can give a metal moments that are too large, or that the real one lacks, and can choose the wrong order."], "caution": "Some of these results are doubtful; see the notes after them.", "values": {"sites": {"Sc": {"Vzz_1e21_V_per_m2": 2.21, "asymmetry": 0.86, "isotope": "45Sc", "quadrupole_coupling_size_MHz": 11.7, "highest_NQR_line_MHz": 2.31}, "Co1": {"Vzz_1e21_V_per_m2": -3.65, "asymmetry": 0.37, "isotope": "59Co", "quadrupole_coupling_size_MHz": 37.1, "highest_NQR_line_MHz": 7.84}, "Co2": {"Vzz_1e21_V_per_m2": -3.72, "asymmetry": 0.83, "isotope": "59Co", "quadrupole_coupling_size_MHz": 37.8, "highest_NQR_line_MHz": 7.51}, "In": {"Vzz_1e21_V_per_m2": 4.85, "asymmetry": 0.37, "Vzz_axis": "along c", "isotope": "115In", "quadrupole_coupling_size_MHz": 90.5, "highest_NQR_line_MHz": 14.9}, "Si": {"Vzz_1e21_V_per_m2": 0.83, "asymmetry": 0.5}}}, "structure": {"cell": {"a": 9.268, "c": 3.218}, "sites": [["Sc", "4g", 0.1763, 0.6763, 0], ["Co", "2c", 0, 0.5, 0.5], ["Co", "8j", 0.066, 0.2197, 0.5], ["In", "2a", 0, 0, 0], ["Si", "4g", 0.3812, 0.8812, 0]], "relaxed_in": "r²SCAN", "starting_structure": "a calculated one from the Alexandria database"}, "ground_state": {"method": "r²SCAN", "program": "dft", "energy_above_hull_meV_per_atom": 100, "magnetic_order": "antiferromagnetic", "kind_of_order_is_decided_in_this_method": false}, "notes_on_the_results": {"notes": ["By Löwdin's projections, In's p orbital along the axis of Vzz holds 0.79 electrons, and the two across it 0.94 each on average. These counts move charge from anions to cations, so they compare only between sites with like neighbours, and to about 0.03 electron. In our tests an imbalance of under 0.2 electron followed the gradient poorly.", "The gradients are those of the magnetic state, whose order, uneven filling of the orbitals or slight distortion can give a site a gradient or an asymmetry that the structure's symmetry forbids. Where it makes a site's atoms differ, the largest is given. Vzz runs from +1.86 to +2.21 at Sc, from −3.65 to +3.14 at Co1, from −3.72 to −3.40 at Co2 and from −0.68 to +0.83 at Si. An NQR line leaves out the hyperfine field of that order, which would split it.", "Where the asymmetry is near 1, Vzz's sign and axis say little.", "The remaining notes are on the crystal's structure and ground state.", "The magnetic order is undecided, since the lowest states are too close to rank with confidence.", "In its magnetic order, a distortion strains the crystal by up to 1.0% and shifts atoms by up to 0.02 Å, which is averaged out in the structure that is given."]}, "run_times": {"this_property": ["r²SCAN single point with electric field gradients, 2 runs (40 atoms, spin-polarised): 2.1 min (126 k-points) and 4.2 min (180 k-points) on 16 vCPUs (Intel Xeon).", "r²SCAN single point (40 atoms, 162 k-points, spin-polarised): 4.8 min on 16 vCPUs (Intel Xeon).", "Together these used 3.0 vCPU-hours."]}}